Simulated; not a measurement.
{"formula": "NaHoSe2", "space_group": "R-3m", "property": "effective masses", "method": {"name": "r²SCAN+rVV10 without spin–orbit coupling or phonons, as the bare bands' conductivity masses, averaged over each edge's carriers at 300 K", "program": "Our DFT code and BoltzTraP2 26.3.1", "known_error": "We have no test with 4f electrons in the core, and in our tests against HSE06 with spin–orbit coupling, r²SCAN's mean masses were 8% off for the electrons of 12 semiconductors and 13% off for the holes of nine, which were mostly too light."}, "notes": ["A carrier's mass is the harmonic mean over directions.", "The distance to the next band is the least at one k-point, among the states within 0.1 eV of the edge.", "Real 4f levels, which are left out, can lie within the gap, and then take the place of a band edge.", "Spin–orbit coupling splits a degenerate valence top, and can make the holes' density-of-states mass lighter.", "Coordinates of k are in the reciprocal axes of the conventional cell.", "The remaining notes are on the crystal's structure and ground state.", "Ho is calculated as trivalent, with its 4f electrons held in the core, so their moment and levels are left out. Its PAW file is pslibrary's, regenerated with an added f projector that was set by agreement with VASP.", "The gap in r²SCAN+rVV10 is usually too narrow, but the 4f levels that are left out, above all Pr's and Tb's, can really lie inside a wide gap, and make the real one narrower still."], "structure": {"cell": {"a": 4.085, "c": 20.578}, "sites": [["Na", "3a", 0, 0, 0], ["Ho", "3b", 0, 0, 0.5], ["Se", "6c", 0, 0, 0.2439]], "relaxed_in": "r²SCAN+rVV10", "starting_structure": "a calculated one from the Materials Project"}, "values": {"electron_mass_mₑ": 0.49, "electron_masses_by_direction_mₑ": {"in the ab plane": 0.43, "along c": 0.66}, "electron_density_of_states_mass_mₑ": 1.3, "effective_density_of_conduction_states_at_300_K_per_cm3": 3.7e+19, "conduction_bottom_at": "zone-boundary point k = (0, 0.5, 1)", "distance_to_the_next_conduction_band_eV": 2.45, "hole_mass_mₑ": 0.73, "hole_masses_by_direction_mₑ": {"in the ab plane": 0.53, "along c": 2.9}, "hole_density_of_states_mass_mₑ": 1.4, "effective_density_of_valence_states_at_300_K_per_cm3": 4.3e+19, "valence_top_at": "Γ", "distance_to_the_next_valence_band_eV": 0.0}, "ground_state": {"method": "r²SCAN+rVV10", "program": "our DFT code", "energy_above_hull_meV_per_atom": 0, "magnetic_order_without_4f_moments": "none"}, "notes_on_the_results": {"notes": ["Two bands meet at the valence top."]}, "run_times": {"this_property": ["Our DFT code, r²SCAN+rVV10 single point with band energies, 6 runs (4 atoms, 108 k-points): from 6 s (bands at 58 k-points) to 9 s (bands at 254 k-points) on 4 vCPUs (AMD EPYC), summing to 48 s.", "BoltzTraP2, band interpolation and Boltzmann transport (4 atoms, 4 bands, 758 irreducible k-points): 33 s on 4 vCPUs (AMD EPYC).", "Together these used 5.4 vCPU-minutes."]}}